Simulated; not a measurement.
{"material": "amorphous Al₀.₆Ta₀.₄O₁.₆₃N₀.₁₈ on monolayer MoTe₂", "family": "amorphous insulators on monolayer channels", "design": {"channel": "MoTe2", "host": "Al", "guest": "Ta", "share": 0.4, "nitrogen": 0.1}, "what": "one cell of amorphous Al₀.₆Ta₀.₄O₁.₆₃N₀.₁₈", "formula": "Al24Ta16N8O64", "method": "Quenched from the melt with the learned potential PET-MAD, which also gave the vibrations, and relaxed with its cell in r²SCAN (our DFT code). The gap with vibrations is from one snapshot, so its difference from the gap at rest is noisy. A gap is at Γ. It passes over one filled level for every 20 anions, and up to as many empty ones that are spread over fewer than ten atoms. The optical permittivity is from r²SCAN in VASP.", "check_against_measurements": {"summary": "This method failed its check, against 20 barriers for holes by photoemission on MoS₂ and WS₂ of one or more layers. A change of insulator was 1.31 eV off (root mean square), where 0.5 was allowed and predicting no change gives 1.28. The values were 1.0 eV off, and the worst, one each of TiO₂ and ZnO, 2.5 eV. Three changes of channel on silica were 0.95 eV off, against 0.57. Six conduction edges by internal photoemission were from 0.4 eV too low to 1.4 eV too high. These figures are from before hydrogen was tethered to the anions in the melt. The channel's gap, which the barrier for electrons subtracts, is unchecked, as are the density, the permittivity and the bonds.", "properties": {}}, "caveats": ["By our own rule, a cell is partly crystallised if its cations' strongest Bragg peak is over half a perfect crystal's. Glassy ones have 0.15 to 0.4 of it, and some lie between.", "The hybrid's gaps of these glasses can miss those of real films by about 2 eV either way. Silica's is 9.9 eV against a measured 8.9 (Afanas'ev and Stesmans, 2000)."], "quench_ps": 14.1, "partly_crystallised": false, "density_g_cm3": 5.307, "optical_permittivity_zz": 3.444, "gap_ev": {"r2scan": 3.606, "hse06": 4.543, "dielectric_dependent_pbe0": 5.642, "dielectric_dependent_pbe0_with_vibrations": 5.373}, "cations": {"Al": {"anions_around": 4.292, "median_bond_angstrom": 1.791}, "Ta": {"anions_around": 5.875, "median_bond_angstrom": 2.0}}, "largest_force_left_ev_angstrom": 0.025, "structure_from_learned_potential": {"lattice_angstrom": [[11.389, 0.0, 0.0], [0.0, 11.389, 0.0], [0.0, 0.0, 11.389]], "sites_fractional": [["O", 0.6117, 0.2183, 0.7111], ["O", 0.5493, 0.043, 0.5377], ["O", 0.5775, 0.4383, 0.8289], ["Al", 0.5226, 0.5382, 0.3785], ["O", 0.0208, 0.362, 0.4822], ["Ta", 0.2653, 0.2605, 0.2399], ["Al", 0.6562, 0.9332, 0.5176], ["O", 0.4005, 0.6402, 0.6885], ["Ta", 0.7061, 0.7815, 0.0202], ["O", 0.7075, 0.6248, 0.9917], ["O", 0.4333, 0.2082, 0.2383], ["O", 0.01, 0.6595, 0.0019], ["N", 0.4986, 0.2436, 0.9568], ["O", 0.1431, 0.3298, 0.8198], ["O", 0.5986, 0.4332, 0.2929], ["Ta", 0.0064, 0.7505, 0.5963], ["Al", 0.1262, 0.3111, 0.9663], ["Ta", 0.6394, 0.1763, 0.0034], ["O", 0.5537, 0.037, 0.0955], ["Ta", 0.1641, 0.9475, 0.6817], ["O", 0.4317, 0.2181, 0.5001], ["Al", 0.5431, 0.0948, 0.2375], ["Al", 0.7157, 0.9586, 0.7972], ["Al", 0.9529, 0.5206, 0.9855], ["O", 0.6126, 0.8202, 0.4152], ["O", 0.6231, 0.8034, 0.1726], ["O", 0.3803, 0.4036, 0.1818], ["O", 0.1062, 0.6071, 0.4112], ["Al", 0.7674, 0.2052, 0.7593], ["O", 0.8659, 0.5028, 0.8528], ["N", 0.4463, 0.9793, 0.3236], ["O", 0.146, 0.0914, 0.7523], ["Al", 0.1655, 0.6825, 0.2962], ["O", 0.5644, 0.8407, 0.9482], ["N", 0.8701, 0.2268, 0.6342], ["O", 0.2889, 0.9696, 0.5662], ["Ta", 0.0107, 0.1095, 0.1306], ["O", 0.8213, 0.055, 0.7499], ["Al", 0.3542, 0.1732, 0.9498], ["N", 0.7472, 0.283, 0.9084], ["O", 0.8585, 0.6947, 0.6721], ["Al", 0.2109, 0.9218, 0.9678], ["N", 0.25, 0.1321, 0.3681], ["O", 0.6254, 0.4297, 0.0814], ["O", 0.6514, 0.6258, 0.7498], ["Ta", 0.8325, 0.3261, 0.5083], ["Al", 0.9707, 0.8568, 0.3134], ["Al", 0.7299, 0.7502, 0.7301], ["Al", 0.4697, 0.9318, 0.0238], ["N", 0.4474, 0.3908, 0.659], ["O", 0.2179, 0.8831, 0.8197], ["O", 0.0501, 0.0878, 0.5311], ["Ta", 0.0921, 0.2098, 0.4269], ["O", 0.4671, 0.6333, 0.2651], ["Al", 0.5241, 0.3383, 0.1826], ["Ta", 0.1952, 0.6124, 0.9894], ["O", 0.6709, 0.8777, 0.6655], ["O", 0.2499, 0.2434, 0.0452], ["O", 0.6782, 0.2732, 0.4788], ["O", 0.3545, 0.5805, 0.013], ["O", 0.23, 0.4958, 0.5912], ["O", 0.8008, 0.4588, 0.603], ["O", 0.3393, 0.0155, 0.9773], ["O", 0.8348, 0.4085, 0.3339], ["Al", 0.8828, 0.5399, 0.7001], ["Al", 0.0933, 0.4968, 0.5109], ["O", 0.2172, 0.5955, 0.1816], ["O", 0.8601, 0.8266, 0.0723], ["O", 0.5782, 0.5767, 0.5164], ["O", 0.0542, 0.7705, 0.2222], ["O", 0.1973, 0.6098, 0.8286], ["Ta", 0.7057, 0.4469, 0.9349], ["O", 0.8485, 0.1091, 0.1626], ["Al", 0.912, 0.0602, 0.616], ["O", 0.096, 0.4595, 0.0073], ["Ta", 0.8277, 0.0594, 0.3321], ["O", 0.2895, 0.7759, 0.334], ["O", 0.0004, 0.0045, 0.2908], ["Ta", 0.4357, 0.8167, 0.2757], ["O", 0.9684, 0.7904, 0.448], ["O", 0.8196, 0.8826, 0.3002], ["O", 0.6676, 0.0682, 0.3253], ["O", 0.7508, 0.633, 0.2787], ["Ta", 0.3382, 0.3695, 0.5342], ["O", 0.2204, 0.3501, 0.3721], ["N", 0.9987, 0.9055, 0.6603], ["Al", 0.4945, 0.2958, 0.7925], ["O", 0.3989, 0.4642, 0.4196], ["Ta", 0.3726, 0.058, 0.4538], ["O", 0.0773, 0.966, 0.0472], ["O", 0.2102, 0.2558, 0.577], ["O", 0.3513, 0.211, 0.7954], ["O", 0.8038, 0.0043, 0.5032], ["O", 0.1736, 0.7512, 0.6254], ["Al", 0.2065, 0.2297, 0.7313], ["Al", 0.3653, 0.5551, 0.1663], ["Ta", 0.5297, 0.5464, 0.6703], ["Al", 0.5771, 0.1946, 0.5599], ["O", 0.02, 0.5668, 0.6325], ["Al", 0.706, 0.7804, 0.3002], ["O", 0.1826, 0.7794, 0.0218], ["O", 0.9074, 0.1942, 0.3927], ["O", 0.6503, 0.0518, 0.8942], ["O", 0.8473, 0.4638, 0.082], ["O", 0.7694, 0.8268, 0.8584], ["Ta", 0.7513, 0.4805, 0.2233], ["Al", 0.2466, 0.6239, 0.6841], ["O", 0.3921, 0.8415, 0.1236], ["N", 0.0955, 0.2145, 0.2341], ["Al", 0.018, 0.8006, 0.0701], ["O", 0.0146, 0.2105, 0.0037], ["O", 0.6347, 0.2254, 0.1681]]}, "structure_after_r2scan": {"lattice_angstrom": [[11.306, -0.212, 0.011], [-0.212, 11.55, -0.043], [0.011, -0.043, 11.215]], "sites_fractional": [["O", 0.6034, 0.2188, 0.7108], ["O", 0.5426, 0.0416, 0.5368], ["O", 0.574, 0.4396, 0.8306], ["Al", 0.5249, 0.5437, 0.3815], ["O", 0.0174, 0.3583, 0.4878], ["Ta", 0.2611, 0.2617, 0.2387], ["Al", 0.6449, 0.9313, 0.5189], ["O", 0.4071, 0.6404, 0.6925], ["Ta", 0.7232, 0.7847, 0.0142], ["O", 0.7128, 0.63, 0.9953], ["O", 0.4288, 0.2091, 0.2301], ["O", 0.0181, 0.6545, 0.0098], ["N", 0.4994, 0.2499, 0.9622], ["O", 0.1445, 0.3256, 0.8163], ["O", 0.5939, 0.4367, 0.2953], ["Ta", 0.0135, 0.7406, 0.5852], ["Al", 0.1251, 0.3089, 0.9646], ["Ta", 0.6433, 0.1912, 0.0082], ["O", 0.5654, 0.0446, 0.0931], ["Ta", 0.1654, 0.941, 0.6861], ["O", 0.4295, 0.2198, 0.4996], ["Al", 0.5419, 0.1028, 0.2362], ["Al", 0.6929, 0.947, 0.8101], ["Al", 0.9578, 0.5173, 0.9894], ["O", 0.5967, 0.8249, 0.4023], ["O", 0.6302, 0.8079, 0.1591], ["O", 0.3765, 0.4051, 0.1824], ["O", 0.0995, 0.6148, 0.4241], ["Al", 0.7538, 0.1837, 0.7691], ["O", 0.8698, 0.509, 0.8555], ["N", 0.4388, 0.9864, 0.3168], ["O", 0.1438, 0.084, 0.7548], ["Al", 0.163, 0.6852, 0.3019], ["O", 0.5881, 0.8708, 0.9275], ["N", 0.8576, 0.2151, 0.6393], ["O", 0.2818, 0.9707, 0.5603], ["Ta", 0.0106, 0.1041, 0.1243], ["O", 0.8083, 0.0351, 0.7449], ["Al", 0.3559, 0.1728, 0.9524], ["N", 0.749, 0.2942, 0.9067], ["O", 0.8577, 0.6898, 0.6558], ["Al", 0.2224, 0.9204, 0.973], ["N", 0.2429, 0.1347, 0.3642], ["O", 0.6265, 0.4323, 0.0816], ["O", 0.6629, 0.6217, 0.7572], ["Ta", 0.8296, 0.3179, 0.5161], ["Al", 0.9688, 0.86, 0.3089], ["Al", 0.7354, 0.7497, 0.7204], ["Al", 0.4834, 0.9366, 0.0205], ["N", 0.4451, 0.3939, 0.6604], ["O", 0.2257, 0.8807, 0.8237], ["O", 0.0392, 0.0893, 0.5311], ["Ta", 0.0851, 0.2086, 0.4268], ["O", 0.4686, 0.6384, 0.2698], ["Al", 0.5203, 0.3422, 0.18], ["Ta", 0.2, 0.6116, 0.9933], ["O", 0.6558, 0.8661, 0.6643], ["O", 0.2473, 0.2406, 0.0434], ["O", 0.6751, 0.268, 0.4727], ["O", 0.3591, 0.5839, 0.0207], ["O", 0.2303, 0.495, 0.591], ["O", 0.7968, 0.4488, 0.6109], ["O", 0.3507, 0.0173, 0.98], ["O", 0.8333, 0.4145, 0.3405], ["Al", 0.8789, 0.5417, 0.7003], ["Al", 0.0912, 0.4939, 0.5151], ["O", 0.2156, 0.5939, 0.1909], ["O", 0.8756, 0.8254, 0.0701], ["O", 0.5844, 0.5801, 0.5207], ["O", 0.0588, 0.7733, 0.2256], ["O", 0.2035, 0.608, 0.8307], ["Ta", 0.7081, 0.4532, 0.9322], ["O", 0.8467, 0.1014, 0.1561], ["Al", 0.9031, 0.0526, 0.6175], ["O", 0.0989, 0.4556, 0.0084], ["Ta", 0.8237, 0.0556, 0.3299], ["O", 0.2904, 0.7789, 0.336], ["O", 0.9993, 0.0069, 0.2882], ["Ta", 0.4376, 0.8225, 0.2771], ["O", 0.9654, 0.7935, 0.4428], ["O", 0.8165, 0.8812, 0.2972], ["O", 0.6645, 0.0661, 0.3217], ["O", 0.744, 0.6355, 0.2844], ["Ta", 0.3363, 0.3698, 0.5338], ["O", 0.215, 0.3513, 0.3719], ["N", 0.0032, 0.8923, 0.6579], ["Al", 0.4921, 0.298, 0.7926], ["O", 0.3978, 0.4679, 0.4202], ["Ta", 0.3656, 0.0625, 0.4497], ["O", 0.088, 0.9639, 0.0487], ["O", 0.2079, 0.2527, 0.5764], ["O", 0.3504, 0.2081, 0.7965], ["O", 0.7959, 0.9972, 0.5008], ["O", 0.1814, 0.7478, 0.6255], ["Al", 0.2049, 0.2222, 0.7317], ["Al", 0.3642, 0.5556, 0.1754], ["Ta", 0.5331, 0.5466, 0.6758], ["Al", 0.5735, 0.1921, 0.5588], ["O", 0.0206, 0.5635, 0.6377], ["Al", 0.7004, 0.7794, 0.2942], ["O", 0.192, 0.7785, 0.0254], ["O", 0.9021, 0.1939, 0.39], ["O", 0.6619, 0.0786, 0.8839], ["O", 0.8475, 0.4678, 0.0857], ["O", 0.7809, 0.8246, 0.8506], ["Ta", 0.7501, 0.4831, 0.2289], ["Al", 0.2516, 0.6239, 0.6839], ["O", 0.4066, 0.8402, 0.1167], ["N", 0.0894, 0.216, 0.2301], ["Al", 0.0322, 0.7975, 0.0701], ["O", 0.0119, 0.2046, 0.9972], ["O", 0.6358, 0.2351, 0.1769]]}, "run_times": ["r²SCAN and HSE06 on the channel in our DFT code, 2 runs (3 to 12 atoms): 17 to 235 s each on 16 vCPUs (AMD EPYC, Intel Xeon).", "melt, quench and vibrations of the glass with PET-MAD, 6 runs (112 atoms): 1,071 to 1,195 s each on 4 vCPUs (Intel Xeon).", "r²SCAN relaxation of the glass in our DFT code, 6 runs (112 atoms): 168 to 369 s each on 16 vCPUs (AMD EPYC, Intel Xeon).", "levels of the glass in our DFT code, once with HSE06 and twice with dielectric-dependent PBE0, 6 runs (112 atoms): 182 to 324 s each on 16 vCPUs (AMD EPYC).", "melt and quench of the film with PET-MAD, 16 runs (166 atoms): 1,031 to 3,169 s each on 4 vCPUs (AMD EPYC, Intel Xeon).", "relaxation of the sheet on the film with PET-MAD and D3, 16 runs (202 atoms): 475 to 1,408 s each on 4 vCPUs (AMD EPYC, Intel Xeon).", "r²SCAN+rVV10 relaxation of the stack in our DFT code, 16 runs (202 atoms): 98 to 192 s each on 16 vCPUs (AMD EPYC, Intel Xeon)."]}